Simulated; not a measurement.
{"formula": "BiNiSe", "space_group": "P3m1", "property": "electric field gradients and quadrupole couplings", "method": {"name": "r²SCAN+rVV10", "program": "our DFT code", "known_error": "In our tests on 74 crystals, 83 quadrupole couplings of various elements lay typically 10% from the measured ones, and within 25% four times in five, though small ones can be far off."}, "notes": ["The gradients are for atoms at rest. Vzz is the tensor's principal value of largest size. A coupling is the size of eQVzz/h, for the isotope's tabulated quadrupole moment Q (Stone, IAEA, INDC(NDS)-0833, 2021, and for Bi arXiv:2503.19488). The gradients are calculated with harder PAW data than usual, which can change the gradients at elements other than Bi by about a tenth.", "Spin–orbit coupling is left out, which can move the gradients at and beside Bi. In our tests it moved some heavy elements' by next to nothing, and Bi's in Bi₂Se₃ by over half.", "The gradient at Ni is less sure than the known error says. In our repeats of gradients over 0.3 × 10²¹ V/m² that passed our other checks, our DFT code's and VASP's sizes differed by over a quarter at 17 of 48 sites of Ni and 12 of 44 of Ir, against 4% of all others."], "caution": "Some of these results are doubtful; see the notes after them.", "values": {"sites": {"Bi": {"Vzz_1e21_V_per_m2": 25.4, "asymmetry": 0.0, "Vzz_axis": "along c", "isotope": "209Bi", "quadrupole_coupling_size_MHz": 259, "highest_NQR_line_MHz": 43.2}, "Ni": {"Vzz_1e21_V_per_m2": 1.54, "asymmetry": 0.0, "isotope": "61Ni", "quadrupole_coupling_size_MHz": 6.03, "highest_NQR_line_MHz": 3.01}, "Se": {"Vzz_1e21_V_per_m2": 6.7, "asymmetry": 0.0}}}, "structure": {"cell": {"a": 3.758, "c": 5.088}, "sites": [["Bi", "1a", 0, 0, 0], ["Ni", "1b", "1/3", "2/3", 0.2969], ["Se", "1c", "2/3", "1/3", 0.4909]], "relaxed_in": "r²SCAN+rVV10", "starting_structure": "a calculated one from the Alexandria database"}, "ground_state": {"method": "r²SCAN+rVV10", "program": "our DFT code", "energy_above_hull_meV_per_atom": 37, "magnetic_order": "none"}, "notes_on_the_results": {"notes": ["By Löwdin's projections, Bi's p orbital along the axis of Vzz holds 0.92 electrons, and the two across it 1.03 each on average. These counts move charge from anions to cations, so they compare only between sites with like neighbours, and to about 0.03 electron. In our tests an imbalance of under 0.2 electron followed the gradient poorly.", "At Ni and Se, a coarser mesh of k-points may change the gradient by up to a quarter, or by 0.04 × 10²¹ V/m² where it is small.", "The remaining notes are on the crystal's structure and ground state.", "The crystal lies 37 meV per atom above another structure of this formula, one from the Materials Project in space group P2_13."]}, "run_times": {"this_property": ["Our DFT code, r²SCAN+rVV10 single point with electric field gradients, 2 runs (3 atoms, 800 eV cutoff): 24 s (7,744 k-points) and 62 s (18,000 k-points) on 16 vCPUs.", "Our DFT code, r²SCAN+rVV10 single point (3 atoms, 3,900 k-points): 44 s on 4 vCPUs (Intel Xeon).", "Together these used 26 vCPU-minutes."]}}